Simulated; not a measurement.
{"formula": "ZnCN2", "space_group": "I-42d", "property": "infrared spectrum", "method": {"name": "r²SCAN, from the harmonic vibrations at Γ and the Born charges", "program": "dft", "known_error": "In our tests of r²SCAN on 200 measured infrared and Raman lines of 41 crystals, half of the frequencies were within 1.6% and nine in ten within 7%, soft ones worst, but no intensity was compared with a measurement."}, "notes": ["By symmetry, the optical modes are 5A1 + 5B1, seen in Raman spectra alone; 6B2 + 11E, seen in both Raman and infrared spectra; and 7A2, seen in neither.", "The lines are at their harmonic, transverse frequencies. Stability away from Γ wasn't calculated. Only some are described one by one, mostly the strongest. Intensities are areas, averaged over directions and for a mole of the formula as it's written. A relative one has the largest as 100. Brackets give the direction of the field that is absorbed. Only the main shares of the kinetic energy are given. A line with no motion named may still stretch bonds.", "The remaining notes are on the crystal's structure and ground state.", "The gap in r²SCAN is typically 20 to 30% too narrow, by our tests."], "caution": "The crystal's structure or ground state is in some doubt; see the notes after the results.", "structure": {"cell": {"a": 8.785, "c": 5.412}, "sites": [["Zn", "8d", 0.0464, 0.25, 0.125], ["C", "8d", 0.5686, 0.25, 0.125], ["N", "16e", 0.0724, 0.6913, 0.4201]], "relaxed_in": "r²SCAN", "starting_structure": "a measured one from the Crystallography Open Database"}, "values": {"infrared_active_lines": 17, "strongest_line_cm-1": 2088, "its_intensity_km_per_mol": 2947, "total_intensity_km_per_mol": 4229, "highest_polar_longitudinal_frequency_cm-1": 2233, "lines": [{"frequency_cm-1": 57, "symmetry": "B2 (∥ c)", "relative_intensity": 0, "raman_active": true, "kinetic_energy": "Zn 76%, N 17%"}, {"frequency_cm-1": 190, "symmetry": "E (⊥ c)", "relative_intensity": 3, "raman_active": true, "kinetic_energy": "Zn 57%, N 33%"}, {"frequency_cm-1": 307, "symmetry": "B2 (∥ c)", "relative_intensity": 10, "raman_active": true, "kinetic_energy": "N 52%, Zn 34%", "motion": "stretches Zn–N"}, {"frequency_cm-1": 330, "symmetry": "E (⊥ c)", "relative_intensity": 3, "raman_active": true, "kinetic_energy": "N 52%, Zn 30%, C 17%", "motion": "shifts CN₂ groups"}, {"frequency_cm-1": 396, "symmetry": "E (⊥ c)", "relative_intensity": 3, "raman_active": true, "kinetic_energy": "N 59%, C 30%", "motion": "stretches Zn–N"}, {"frequency_cm-1": 674, "symmetry": "E (⊥ c)", "relative_intensity": 3, "raman_active": true, "kinetic_energy": "C 53%, N 46%", "motion": "bends CN₂ groups"}, {"frequency_cm-1": 2088, "symmetry": "B2 (∥ c)", "relative_intensity": 100, "raman_active": true, "kinetic_energy": "C 73%, N 27%", "motion": "stretches C–N antisymmetrically"}, {"frequency_cm-1": 2108, "symmetry": "E (⊥ c)", "relative_intensity": 18, "raman_active": true, "kinetic_energy": "C 71%, N 29%", "motion": "stretches C–N antisymmetrically"}], "all_absorbing_lines_cm-1": [57, 84, 125, 172, 190, 207, 307, 330, 396, 407, 460, 667, 674, 694, 1339, 2088, 2108], "their_relative_intensities": [0, 0, 0, 2, 3, 0, 10, 3, 3, 2, 0, 0, 3, 0, 0, 100, 18]}, "ground_state": {"method": "r²SCAN", "program": "dft", "energy_above_hull_meV_per_atom": 0, "magnetic_order": "none"}, "notes_on_the_results": {"notes": ["The Born charges, as means over directions and each element's atoms, are 2.22 for Zn, 1.50 for C and −1.86 for N.", "The remaining notes are on the crystal's structure and ground state.", "Learned potentials relaxed some other structures of this formula and put them higher, and DFT didn't calculate them, so one may still be lower."]}, "run_times": {"this_property": ["r²SCAN DFPT Γ-point phonons, permittivity and Born charges with their ground state (16 atoms, 45 k-points, 96-point k-mesh for the field's response in a reduced basis): 3.1 min on 16 vCPUs (AMD EPYC)."]}}